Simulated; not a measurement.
{"formula": "Co4(C2O4)(PO4)2·2H2O", "space_group": "P2_1/c", "property": "magnetic ground state among collinear orders", "method": {"name": "r²SCAN+U+rVV10 (U = 2.3 eV on Co)", "program": "dft", "known_error": "On oxides and halides with a U in our tests, it told rightly whether a magnet has a net moment or is an antiferromagnet in 158 of 184, missed measured ordered moments by 0.3 μB on average, and gave an order to 10 of 11 that really have none. Its competing phases and elements may have used any of our builds. Put on one zero, their energies agreed within 0.13 meV per atom in nine of ten, but about one magnetic run in fifty ended in another state."}, "notes": ["The moments are spins alone, and a site's is that within a sphere whose radius is about 0.4 of its atom's shortest bond.", "A label such as Co1 counts that element's sites, in the structure's order.", "In our tests on oxides, the gap in r²SCAN with a U missed measured ones by 0.5 eV on average, and was about as often too wide as too narrow."], "caution": "Some of these results are doubtful; see the notes after them.", "values": {"magnetic_order": "antiferromagnetic", "kind_of_order_is_decided_in_this_method": true, "net_moment_μB_per_formula_unit": 0.0, "site_moments_μB": {"Co1": [2.6, -2.6], "Co2": [2.6, -2.6], "O3": [0.05, -0.05]}, "list_of_orders": [{"order": "the ground state's order (spins opposed in none of the Co1–Co2 pairs at 3.34 Å, all of the Co2–Co2 pairs at 3.72 Å, all of the Co1–Co2 pairs at 3.82 Å and all of the Co1–Co1 pairs at 4.84 Å)", "energy_meV_per_magnetic_atom": -7.5}, {"order": "spins opposed in none of the Co1–Co2 pairs at 3.34 Å, none of the Co2–Co2 pairs at 3.72 Å, all of the Co1–Co2 pairs at 3.82 Å and none of the Co1–Co1 pairs at 4.84 Å", "energy_meV_per_magnetic_atom": -6.2}, {"order": "spins opposed in half of the Co1–Co2 pairs at 3.34 Å, all of the Co2–Co2 pairs at 3.72 Å, half of the Co1–Co2 pairs at 3.82 Å and none of the Co1–Co1 pairs at 4.84 Å", "energy_meV_per_magnetic_atom": -6.1}, {"order": "spins opposed in all of the Co1–Co2 pairs at 3.34 Å, all of the Co2–Co2 pairs at 3.72 Å, all of the Co1–Co2 pairs at 3.82 Å and none of the Co1–Co1 pairs at 4.84 Å", "energy_meV_per_magnetic_atom": -6.0}, {"order": "parallel spins", "energy_meV_per_magnetic_atom": 0}]}, "structure": {"cell": {"a": 7.822, "b": 4.757, "c": 15.298, "beta": 115.88}, "sites": [["Co", "4e", 0.0678, 0.0322, 0.3603], ["Co", "4e", 0.3877, 0.5299, 0.3026], ["H", "4e", 0.1341, 0.7362, 0.5161], ["H", "4e", 0.2901, 0.5268, 0.035], ["C", "4e", 0.432, 0.1236, 0.9926], ["P", "4e", 0.188, 0.5275, 0.6867], ["O", "4e", 0.0357, 0.6387, 0.5905], ["O", "4e", 0.1444, 0.6732, 0.767], ["O", "4e", 0.1847, 0.2056, 0.6919], ["O", "4e", 0.2109, 0.6682, 0.9879], ["O", "4e", 0.3314, 0.1994, 0.9058], ["O", "4e", 0.3879, 0.6406, 0.7092], ["O", "4e", 0.4325, 0.2322, 0.0671]], "relaxed_in": "r²SCAN+U+rVV10 (U = 2.3 eV on Co)", "starting_structure": "a measured one from the Crystallography Open Database"}, "ground_state": {"method": "r²SCAN+U+rVV10", "program": "dft", "energy_above_hull_meV_per_atom": 36}, "notes_on_the_results": {"notes": ["By their coarse meshes of k-points, the list's energies can be several meV off.", "Spins are parallel out to 3.34 Å, and opposed in all of the Co2–Co2 pairs at 3.72 Å and in all of the Co1–Co2 pairs at 3.82 Å. The spins form alternating (100) layers, 0.9 to 2.3 Å apart.", "This is the lowest state found from 54 collinear starts. The list's distances and energies, per Co, are from rougher runs with fewer k-points, on the structure relaxed from parallel spins. With the full k-points, and relaxed only where that promised a gain, this state lies 7.4 meV per Co below parallel spins. Relaxing this order promised next to no gain, so its structure is the one to which the parallel start relaxed. The list leaves out further states, from −6.0 up.", "The electrons with a U may settle in several states, and this is the lowest that a search found in this cell."]}}